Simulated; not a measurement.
{"formula": "La8SnSb5", "space_group": "I-4", "property": "Mössbauer parameters", "of": {"nucleus": "121Sb"}, "method": {"name": "r²SCAN+rVV10", "program": "dft", "known_error": "In our tests its isomer shifts missed 16 measured ones by 0.5 mm/s on average, and its quadrupole couplings missed 83 measured ones of various elements, three of them Sb's, by 10% in the median."}, "notes": ["The parameters are for atoms at rest. Velocities are for the γ ray of 37.13 keV. The coupling is eQVzz, for the ground level's tabulated quadrupole moment Q of −543 mb (Stone, IAEA, INDC(NDS)-0833, 2021). A site's number counts its element's sites in the structure's order.", "The isomer shift is against InSb, from the density at the nucleus by a straight line that is fitted to the measured shifts of 16 sites. In our tests that line put InSb itself at +0.47 mm/s, and not at zero. How well it ranks similar crystals hasn't been tested.", "Spin–orbit coupling is left out, which can move the gradients at and beside Sn and Sb. In our tests it moved some heavy elements' by next to nothing, and Bi's in Bi₂Se₃ by over half."], "structure": {"cell": {"a": 9.691, "c": 9.697}, "sites": [["La", "8g", 0.0691, 0.3213, 0.9454], ["La", "8g", 0.0712, 0.1791, 0.3038], ["Sn", "2a", 0, 0, 0], ["Sb", "2c", 0, 0.5, 0.25], ["Sb", "8g", 0.1251, 0.2489, 0.6251]], "relaxed_in": "r²SCAN+rVV10", "starting_structure": "a calculated one from the Alexandria database"}, "values": {"sites": {"Sb1": {"isomer_shift_mm_per_s": 1.29, "quadrupole_coupling_mm_per_s": -2.78, "Vzz_1e21_V_per_m2": 6.34, "asymmetry": 0, "Vzz_axis": "along c"}, "Sb2": {"isomer_shift_mm_per_s": 1.25, "quadrupole_coupling_mm_per_s": -3.08, "Vzz_1e21_V_per_m2": 7.03, "asymmetry": 0.1, "Vzz_axis": "at right angles to c"}}, "mean_isomer_shift_mm_per_s": 1.26}, "ground_state": {"method": "r²SCAN+rVV10", "program": "dft", "energy_above_hull_meV_per_atom": 1, "magnetic_order": "none"}, "notes_on_the_results": {"notes": ["By Löwdin's projections, Sb1's valence shell holds 1.51 s and 3.80 p electrons, of which the p orbital along the axis of Vzz holds 1.26 electrons, and the two across it 1.27 each on average; Sb2's valence shell holds 1.51 s and 3.79 p electrons, of which the p orbital along the axis of Vzz holds 1.25 electrons, and the two across it 1.27 each on average. These counts move charge from anions to cations, so they compare only between sites with like neighbours, and to about 0.03 electron. In our tests an imbalance of under 0.2 electron followed the gradient poorly. In a few test crystals an s electron was worth about −19 mm/s of shift, and a p electron +1."]}, "run_times": {"this_property": ["r²SCAN+rVV10 single point with electric field gradients, 2 runs (14 atoms): 24 s (192 k-points) and 41 s (500 k-points) on 16 vCPUs (AMD EPYC).", "r²SCAN+rVV10 single point (14 atoms, 192 k-points): 45 s on 16 vCPUs (AMD EPYC).", "Together these used 29 vCPU-minutes."]}}